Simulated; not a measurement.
{"formula": "MnO", "space_group": "Fm-3m", "property": "the formation energy and the cohesive energy", "method": {"name": "the RPA on formation and cohesion, starting from the crystal as relaxed in r²SCAN+U (U = 1.7 eV on Mn)", "program": "VASP 6.6.1", "as_run": ["VASP calculated the energy by the RPA, with exact exchange, on r²SCAN's orbitals, for the structure that r²SCAN+U relaxed, and moved no atom."], "by_quantity": ["formation energy: RPA; from α-Mn and O₂ molecules", "cohesive energy: RPA"], "in_general": "Exact exchange plus correlation in the random-phase approximation (RPA), on r²SCAN's orbitals, for the relaxed crystal, its elements and most free atoms, without vibrations. It takes metals and magnets. In our tests it missed 41 measured formation enthalpies by 0.05 eV per atom on average, and r²SCAN by 0.07. Twelve light insulators' cohesive energies were 0.1 to 0.4 eV per atom below the measurements in Goldzak et al. (2022). VASP gives the exchange and correlation energies. In a second check, our DFT code repeats them for the crystal and most elements, but no free atom. Our own scripts combine and extrapolate runs with several cutoffs, k-meshes, boxes and frozen cores.", "caveats": ["In our tests on six magnetic compounds with O, S or F and no f element, VASP's RPA missed the measured formation enthalpies by 0.05 eV per atom on average (r²SCAN by 0.08), and bound NiO 0.12 too weakly.", "The error is judged from the changes with the k-mesh and from tests against a second program. The cohesive energy's error also has an allowance for the free atoms, which is largest, and partly a guess, for an open d shell. Both errors leave out the RPA's own error.", "The RPA's orbitals, r²SCAN's and not PBEsol's, were chosen here partly because they matched measured energies and volumes slightly better, in tests that may have included this crystal."]}, "notes": ["VASP calculated the energy by the RPA, with exact exchange, on r²SCAN's orbitals, for the structure that r²SCAN+U relaxed, and moved no atom.", "In our tests on six magnetic compounds with O, S or F and no f element, VASP's RPA missed the measured formation enthalpies by 0.05 eV per atom on average (r²SCAN by 0.08), and bound NiO 0.12 too weakly. Our DFT code's RPA bound NiO and MnO 0.03 and 0.09 more weakly than VASP's did, so a formation energy's error allows 0.03 eV for each μB.", "The error is judged from the changes with the k-mesh and from tests against a second program. The cohesive energy's error also has an allowance for the free atoms, which is largest, and partly a guess, for an open d shell. Both errors leave out the RPA's own error. The calculations went as far as 125 k-points for MnO."], "values": {"formation_energy_by_the_RPA_in_eV_per_atom": "-1.98 (from α-Mn and O₂ molecules)", "cohesive_energy_by_the_RPA_in_eV_per_atom": 4.44}, "structure": {"cell": {"a": 4.442}, "sites": [["Mn", "4a", 0, 0, 0], ["O", "4b", 0.5, 0.5, 0.5]], "relaxed_in": "r²SCAN+U (U = 1.7 eV on Mn)", "starting_structure": "a measured one from the Crystallography Open Database"}, "notes_on_the_results": {"notes": ["Formation energy by the RPA: −1.98 ± 0.08 eV per atom, from α-Mn (space group I-43m) and O₂ molecules, whose energies were found beforehand. That form of Mn is over our size limit for this set-up of the RPA, so its energy is taken as that of antiferromagnetic γ-Mn (space group I4/mmm), less the 64 meV per atom by which PBE puts that above it. r²SCAN makes the moments of metallic Mn too large, so the magnetic part of its energy is the RPA's on PBEsol's orbitals, which in VASP lowers the metal's energy by 0.03 eV for each Mn atom. Solid Mn is as PBE relaxed it.", "r²SCAN+U itself gives a formation energy of −1.970 eV per atom, from Mn's fitted energy and O₂'s fitted energy.", "Cohesive energy by the RPA: 4.44 ± 0.10 eV per atom, from free atoms, without zero-point motion. For comparison, it gives 2.46 for α-Mn and 2.46 for O₂ molecules, in eV per atom.", "On the same structure as the RPA, exact exchange alone gives 2.3 eV per atom.", "MnO was run with spin, in the magnetic order that it was relaxed in, and r²SCAN's orbitals give it up to 4.3 μB on an atom."], "on_the_method": {"uncertainty_of_the_calculation": {"formation energy": "0.08 eV per atom", "cohesive energy": "0.1 eV per atom"}}}, "run_times": {"this_calculation": ["Choice of k-meshes: 1 s on 4 vCPUs (AMD EPYC).", "VASP, r²SCAN ground state, 2 runs (4 atoms, spin-polarised): 25 s (3×3×3 k-mesh) and 58 s (864 k-points) on 16 vCPUs (AMD EPYC).", "VASP, RPA@r²SCAN total energy with its ground state (4 atoms, 3×3×3 k-mesh, 540 eV cutoff, all bands, 360 eV response cutoff, spin-polarised): 6.2 min on 32 vCPUs (AMD EPYC).", "VASP, RPA@r²SCAN total energy at reduced cutoffs with its ground state, 2 runs (4 atoms, 400 eV cutoff, bands to 220 eV, 150 eV response cutoff, spin-polarised): 2.4 min (3×3×3 k-mesh) and 3.7 min (4×4×4 k-mesh) on 16 vCPUs.", "VASP, RPA@r²SCAN total energy at reduced cutoffs with its ground state (4 atoms, 5×5×5 k-mesh, 400 eV cutoff, bands to 220 eV, 150 eV response cutoff, spin-polarised): 10 min on 32 vCPUs (AMD EPYC).", "Together these used 11 vCPU-hours."]}}